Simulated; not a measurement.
{"formula": "In6Ga3Sn", "space_group": "R32", "property": "optical response and colour of a metal", "method": {"name": "r²SCAN", "program": "our DFT code", "known_error": "In our tests on 21 metals, its reflectance near 633 nm missed the measured one by 4 percentage points in the median, but by 19 to 28 in copper, TiN and AuAl₂, and in an earlier test by 38 in VN."}, "notes": ["The spectrum is that of independent particles, without local fields or spin–orbit coupling. The free electrons' damping isn't calculated, but taken as 0.1 eV. The transitions between bands are smeared by 0.1 eV, and their lifetimes, which would smooth peaks and dips, are left out.", "A reflectance is a flat surface's at normal incidence, and the colour is that of its mirror reflection in daylight. They and ε are means over polarisations. The film is free-standing and has that mean ε, and the sunlight is AM1.5G. The sphere is far smaller than the wavelength, and a value for a range is a mean over photon energy.", "The lowest plasmon is taken as the first energy at which ε₁ rises through zero with an ε₂ under 2, or under 5 if that zero is sharp. The strongest peak of energy loss can lie far higher. Over 8 eV ε₁ often grazes zero, so the plasmon can be many eV wide, and another zero could have counted. Its energy hasn't been tested against measurement.", "The remaining notes are on the crystal's structure and ground state.", "r²SCAN puts grey tin, the reference for Sn, about 0.1 eV per atom too far below white tin, the metal (against the real difference in Mehl et al., arXiv:2010.07168). So a metal's formation energy can be about 0.1 eV too high for each Sn atom, as our fit to measured intermetallics also finds, with a wide scatter. That changes its energy above the hull only where elemental Sn is a competing phase."], "caution": "The crystal's structure or ground state is in some doubt; see the notes after the results.", "values": {"unscreened_plasma_energy_of_free_electrons_eV": 6.57, "least_unscreened_plasma_energy_over_polarisations_eV": 5.79, "polarisation_of_plasmon_and_onset": "across c", "lowest_plasmon_eV": 11.92, "interband_onset_eV": null, "reflectance_percent": {"450 nm": 86, "550 nm": 83, "633 nm": 84, "650 nm": 84}, "permittivity_at_633_nm": {"ε1": -37, "ε2": 25}, "interband_ε2": {"0.5 eV": 160, "0.75 eV": 119, "1 eV": 94, "1.25 eV": 68, "1.5 eV": 46, "2 eV": 23, "3 eV": 7.2, "5 eV": 1.6}, "plasmonic_quality_−ε1/ε2_at_633_nm": 1.5, "colour_CIELAB": {"L*": 93, "a*": 1, "b*": -1, "C*": 2}, "sunlight_absorbed_by_an_opaque_piece_percent": 16, "daylight_through_a_10_nm_film_percent": 12, "width_of_hyperbolic_range_eV": 0.0, "absorption_of_a_small_sphere_in_water_um2_per_um3": {"400 to 700 nm": 5.0, "700 to 1350 nm": 1.5}, "mean_interband_ε2_from_800_to_2500_nm": 93}, "structure": {"cell": {"a": 8.245, "c": 12.692}, "sites": [["In", "9d", 0.656, 0, 0], ["In", "9e", 0.3665, 0, 0.5], ["Ga", "3a", 0, 0, 0], ["Ga", "6c", 0, 0, 0.2546], ["Sn", "3b", 0, 0, 0.5]], "relaxed_in": "r²SCAN", "starting_structure": "a calculated one from the Alexandria database"}, "ground_state": {"method": "r²SCAN", "program": "our DFT code", "energy_above_hull_meV_per_atom": 83, "magnetic_order": "none"}, "repeats": [{"of": "a metal's optical spectrum", "report": ["Where the record gives no value, any figure that this repeat has for it isn't a value either.", "Optical spectrum by independent particles, in VASP with r²SCAN, on the structure that r²SCAN relaxed in our DFT code, without local fields or spin–orbit coupling. It takes from our DFT code what the highest bands add to ε₁. The free electrons' damping isn't calculated, but taken as 0.1 eV. VASP smears the transitions by 0.2 eV, against 0.1 in our DFT code, so more of the lowest ones' absorption can show at 0.5 eV. VASP's usual k-meshes left some of the spectrum's values unsettled, so they are all from a denser run.", "The free electrons' plasma energy is 6.17 eV (6.3 across c and 5.9 along c). With the other transitions, the lowest plasmon lies at 11.94 eV, where the mean ε₁ rises through zero and ε₂, with the free electrons' part, is 0.13.", "The transitions between bands give a mean ε₂ of 189 at 0.5 eV, 94 at 1 eV, 24 at 2 eV, 7.3 at 3 eV and 1.6 at 5 eV. It is already over 1 at 0.3 eV, the lowest energy that is looked at, so no onset is given. A clear window, in which it stays under 1 just above the plasmon, is looked for only where the plasmon lies under 5 eV.", "At 633 nm (1.96 eV) the mean ε is −38 + 26i, so that −ε₁/ε₂ is 1.4, and a flat surface reflects 84%, as a mean over polarisations. By axis it reflects 87% across c and 78% along c, a contrast of 9 points.", "It reflects 86% at 450 nm, 84% at 550 nm and 84% at 650 nm. In daylight that is a lightness L* of 93, with a* = 1 (red is positive and green negative) and b* = −1 (yellow is positive and blue negative), for a chroma of 1.", "An opaque piece absorbs 16% of sunlight (AM1.5G), and a free film 10 nm thick, with its ε averaged over directions, would pass 12% of daylight.", "A sphere of it in water, far smaller than the wavelength, has a cross-section for absorption, in μm² for each μm³, of 5.0 from 400 to 700 nm and 1.5 from 700 to 1350 nm, as means over photon energy. It has no strong, clear peak between 0.5 and 5 eV, but rises to 82 by 5 eV. The sphere's plasmon needs ε₁ near −3.5 and a small ε₂.", "From 800 to 2500 nm the transitions between bands give a mean ε₂ of 96. Within that range their ε₂ is 189 at 0.5 eV, 120 at 0.75 eV, 94 at 1 eV, 70 at 1.25 eV and 47 at 1.5 eV.", "Between 0.3 and 8 eV, ε₁ has opposite signs for two polarisations over no range that is 0.05 eV wide, so it isn't hyperbolic.", "These values are from the mean of the spectra on several k-meshes, whose plasma energies are 6.1, 6.1 and 6.3 eV."]}], "notes_on_the_results": {"notes": ["The free electrons' plasma energy is 6.57 eV (6.9 across c and 5.8 along c). The plasmon is given for light polarised across c, where the crystal conducts best. With the transitions between bands, the lowest plasmon lies at 11.92 eV, where that polarisation's ε₁ rises through zero and ε₂, with the free electrons' part, is 0.10.", "For light polarised across c, the ε₂ of the transitions between bands is already over 1 at 0.3 eV, the lowest energy that is looked at, so no onset is given. A clear window, in which it stays under 1 just above the plasmon, is looked for only where the plasmon lies under 5 eV.", "At 633 nm, depending on the polarisation, it reflects 87% across c and 77% along c, a contrast of 10 points.", "The absorption of a small sphere of it in water has no strong, clear peak between 0.5 and 5 eV, but rises to 84 μm² per μm³ by 5 eV. The sphere's plasmon needs ε₁ near −3.5 and a small ε₂.", "The remaining notes are on the crystal's structure and ground state.", "The crystal's relaxation moved far from the starting structure."]}, "run_times": {"this_property": ["Our DFT code, r²SCAN single point with independent-particle optics (10 atoms, 7×7×7 k-mesh, 138 bands, k·p interpolation between the k-points): 2.5 min on 4 vCPUs (AMD EPYC)."]}}